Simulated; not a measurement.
{"formula": "Y2Si2O7", "space_group": "P2_1/m", "property": "point defect", "of": {"defect": "V on Y's site"}, "method": {"name": "HSE06 supercell at one k-point, with the atoms held where r²SCAN left them after a search in PBEsol, and corrected for its size", "program": "VASP 6.6.1, with our DFT code for the band gap and the permittivities, and pydefect 0.10.1 for the correction", "known_error": "Twelve levels of V to Ni in five semiconductors, none an oxide or halide, lay 0.2 eV too near the valence band on average and up to 0.75."}, "notes": ["Charges from +2 to −4 were calculated, in a supercell of 66 atoms whose images lie 9.5 Å apart. There, at one mean-value k-point, away from Γ, VASP relaxed 42 defect structures with PBEsol, and then, with r²SCAN, the best at each charge that the defect held. A relaxation stops, often at its first step in the second functional, once it is predicted to gain under 4 meV more in the first or 8 meV in the second, and that gain is counted. One that runs out of steps may have up to 50 meV left. The size correction (after Kumagai and Oba) uses a static permittivity of 8.8 to 10.1 by axis.", "Where V has a partly filled d or f shell, its levels are less sure, since its structures and spins come from semilocal functionals, and a hybrid too can misplace such a shell.", "Only the nearest neighbours are listed, so longer bonds may be left out.", "The remaining notes are on the crystal's structure and ground state.", "A real form can lie above another if it is made at high pressure or temperature. DFT can also misrank two forms, as r²SCAN puts rutile above anatase, and hcp Co above bcc.", "The gap in r²SCAN is typically 20 to 30% too narrow, by our tests."], "caution": "Some of these results are doubtful; see the notes after them.", "structure": {"cell": {"a": 5.039, "b": 8.074, "c": 7.342, "beta": 108.82}, "sites": [["Y", "4f", 0.2296, 0.0079, 0.2521], ["Si", "2e", 0.1532, 0.25, 0.5732], ["Si", "2e", 0.7131, 0.25, 0.1326], ["O", "2e", 0.4279, 0.25, 0.1856], ["O", "2e", 0.9288, 0.25, 0.6872], ["O", "2e", 0.9897, 0.25, 0.3354], ["O", "4f", 0.2173, 0.5847, 0.9663], ["O", "4f", 0.3305, 0.0805, 0.5934]], "relaxed_in": "r²SCAN", "starting_structure": "a calculated one from the Materials Project"}, "values": {"host_band_gap_eV": 7.07, "stable_charges": null, "transition_levels": [{"charges": "+2/+1", "above_valence_band_eV": 0.67, "below_conduction_band_eV": 6.4}, {"charges": "+1/0", "above_valence_band_eV": 1.94, "below_conduction_band_eV": 5.13}, {"charges": "0/-1", "above_valence_band_eV": 4.12, "below_conduction_band_eV": 2.96}, {"charges": "-1/-3", "above_valence_band_eV": null, "below_conduction_band_eV": null}]}, "ground_state": {"method": "r²SCAN", "program": "our DFT code", "energy_above_hull_meV_per_atom": 6, "magnetic_order": "none"}, "notes_on_the_results": {"notes": ["VASP then ran HSE06 on six of the defect's structures and on the perfect cell, with the atoms held. Those are the states that were stable in r²SCAN or might become so, with any other spin that lay lowest in PBEsol but that neither of the two could hold, and the hybrid hasn't tested any other charge. The valence-band top is the perfect cell's highest level, moved by r²SCAN's step from its k-point to the true top, and the gap of 7.1 eV is HSE06's by our DFT code.", "The study in r²SCAN has these doubts. At a charge of −3 the last two electrons are bound hardly more deeply, if at all, than a pair that the perfect crystal holds by itself. So they may well be the host's, and that charge isn't counted. Whether a charge more negative than −1 is stable isn't known, since that turns on an energy that this method can't give. The hybrid ran only on its structures, so a level beside a charge of −3 isn't settled here either.", "As the Fermi level rises through the gap, the defect's charge seems to go from +2 to +1, then 0, then −1, then −3. (+2/+1) lies 0.67 eV above the valence-band top and 6.40 eV below the conduction-band bottom. (+1/0) lies 1.94 eV above the valence-band top and 5.13 eV below the conduction-band bottom. (0/−1) lies 4.12 eV above the valence-band top and 2.96 eV below the conduction-band bottom. (−1/−3) isn't settled, and came out 5.98 eV above the valence-band top and 1.10 eV below the conduction-band bottom. It takes more than one electron at once (negative U), and there the charge −2 lies 1.38 eV higher.", "At a charge of +2, it has 6 O at 1.83 to 2.06 Å, where Y had 7 O at 2.21 to 2.48 Å (of which 1 O is now 3.28 Å away). At a charge of +1, with one unpaired electron and 91% of the atoms' spin on one V, it has 6 O at 1.89 to 2.16 Å, where Y had 7 O at 2.21 to 2.48 Å (of which 1 O is now 3.18 Å away). At a charge of 0, with two unpaired electrons and 97% of the atoms' spin on one V, it has 6 O at 2.00 to 2.28 Å, where Y had 7 O at 2.21 to 2.48 Å (of which 1 O is now 3.06 Å away). At a charge of −1, with three unpaired electrons and 99% of the atoms' spin on one V, it has 6 O at 2.10 to 2.41 Å, where Y had 7 O at 2.21 to 2.48 Å (of which 1 O is now 2.94 Å away). At a charge of −3, with three unpaired electrons and 99% of the atoms' spin on one V, it has 6 O at 2.05 to 2.48 Å, where Y had 7 O at 2.21 to 2.48 Å (of which 1 O is now 2.88 Å away), and 2 Si atoms have moved 0.9 Å off their sites.", "HSE06 often makes so wide a gap too narrow, by a few tenths of an eV or, in the widest, by over 2 eV, so levels may lie further from one edge or both than is given, and one just inside the true gap may be missed.", "The remaining notes are on the crystal's structure and ground state.", "The crystal lies 6 meV per atom above another structure of this formula, a measured one (COD 2013549) in space group C2/m."]}, "run_times": {"this_property": ["Our DFT code, r²SCAN single point (22 atoms, 36 k-points): 6 s on 4 vCPUs (AMD EPYC 9R45).", "Our DFT code, HSE06 single point with band energies (22 atoms, 24 k-points, bands at 1 k-point): 43 s on 16 vCPUs (AMD EPYC).", "Our DFT code, r²SCAN single point with band energies (22 atoms, 72 k-points, bands at 4 k-points): 31 s on 4 vCPUs (Intel Xeon Platinum 8259CL).", "Our DFT code, r²SCAN DFPT Γ-point phonons, permittivity and Born charges with their ground state (22 atoms, 36 k-points, further k-points of its own for the field's response): 3.3 min on 4 vCPUs (Intel Xeon Platinum 8259CL).", "pydefect, finite-size charge corrections, 46 runs: 2 to 3 s each on 4 vCPUs, summing to 2.0 min.", "Its runs, timed or not, include those on the perfect crystal, and the semilocal search for the defect's structures."]}}